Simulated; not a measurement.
{"formula": "La2Ir3PtGe4", "space_group": "P-4m2", "property": "Mössbauer parameters", "of": {"nucleus": "193Ir"}, "method": {"name": "r²SCAN", "program": "dft", "known_error": "These runs use's own PAW data, which differ from the ground state's."}, "notes": ["Spin–orbit coupling is left out, which can move the gradients at and beside Ir and Pt. In our tests it moved some heavy elements' by next to nothing, and Bi's in Bi₂Se₃ by over half.", "Where the asymmetry is near 1, the signs and Vzz's axis say little."], "caution": "Some of these results are doubtful; see the notes after them.", "structure": {"cell": {"a": 4.29, "c": 10.252}, "sites": [["La", "2g", 0, 0.5, 0.2597], ["Ir", "1a", 0, 0, 0], ["Ir", "2g", 0, 0.5, 0.6258], ["Pt", "1b", 0.5, 0.5, 0], ["Ge", "1c", 0.5, 0.5, 0.5], ["Ge", "1d", 0, 0, 0.5], ["Ge", "2g", 0, 0.5, 0.8648]], "relaxed_in": "r²SCAN", "starting_structure": "a calculated one from the Alexandria database"}, "values": {"sites": {"Ir1": {"isomer_shift_mm_per_s": -0.65, "quadrupole_splitting_mm_per_s": -0.94, "Vzz_1e21_V_per_m2": -6.11, "asymmetry": 0, "Vzz_axis": "along c"}, "Ir2": {"isomer_shift_mm_per_s": 0.65, "quadrupole_splitting_mm_per_s": 0.37, "Vzz_1e21_V_per_m2": 2.12, "asymmetry": 0.93, "Vzz_axis": "at right angles to c"}}, "mean_isomer_shift_mm_per_s": 0.22}, "ground_state": {"method": "r²SCAN", "program": "dft", "energy_above_hull_meV_per_atom": 42, "magnetic_order": "none"}, "notes_on_the_results": {"notes": ["The parameters are for atoms at rest. Velocities are for the γ ray of 73 keV. The splitting has the sign of eQVzz, for the ground level's tabulated quadrupole moment Q of +751 mb (Stone, IAEA, INDC(NDS)-0833, 2021). A site's number counts its element's sites in the structure's order.", "At Ir2, a coarser mesh of k-points changes the quadrupole splitting by 0.03 mm/s.", "By Löwdin's projections in the DFT code, Ir1's d orbitals hold 8.08 electrons, and dxy + dx²−y² − (dxz + dyz)/2 − dz² is −0.15, with z along the axis of Vzz; Ir2's d orbitals hold 8.10 electrons, and dxy + dx²−y² − (dxz + dyz)/2 − dz² is +0.03, with z along the axis of Vzz. These counts move charge from anions to cations, so they compare only between sites with like neighbours, and to about 0.03 electron. A positive imbalance makes Vzz more positive, but uneven p orbitals, which aren't counted, often outweigh it.", "The isomer shift is against Ir metal, from the density at the nucleus by a straight line that is fitted to the measured shifts of 7 sites. So few sites make the known error itself unsure, and five of them are complex ions, which we calculated in salts of our own choice."]}, "run_times": {"this_property": ["r²SCAN single point with electric field gradients (10 atoms, 2,250 k-points): 2.2 min on 4 vCPUs (Intel Xeon).", "r²SCAN single point with electric field gradients on a coarser k-mesh as a check (10 atoms, 968 k-points): 60 s on 4 vCPUs (Intel Xeon).", "r²SCAN single point (10 atoms, 486 k-points): 44 s on 4 vCPUs (AMD EPYC).", "Together these used 16 vCPU-minutes."]}}